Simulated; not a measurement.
{"formula": "Fe5Rh2Pt", "space_group": "I4/mmm", "property": "relaxed structure and formation energy", "method": {"name": "r²SCAN", "program": "dft", "known_error": "On magnetic metals in our tests, it missed measured formation enthalpies by 0.08 eV per atom and volumes by 2% on average. Its competing phases and elements may have used any of our builds. Put on one zero, their energies agreed within 0.13 meV per atom in nine of ten, but about one magnetic run in fifty ended in another state."}, "notes": ["A learned potential took the relaxation's first steps, and DFT finished it. No distortion of lower symmetry was looked for, except any that an order of spins or orbitals brings, so the crystal may be unstable against one.", "The values with spin–orbit coupling rest on a further run, with no atom moved and the spins started along c. All the others leave it out.", "The hull is built from a list of measured and predicted phases of these elements, in the same method. Most of those were relaxed by a learned potential and then loosely by DFT, which in a few left the potential's cell as it was.", "In our tests the cohesive energies of 22 transition metals missed by 0.4 eV per atom on average, and a compound carries its elements' errors in proportion.", "The states at the Fermi level are averaged over about 0.1 eV.", "A label such as Fe1 counts that element's sites, in the structure's order.", "The formation energy is relative to ferromagnetic bcc Fe, fcc Rh and fcc Pt.", "Our list of phases has no other structure of this formula, so none was compared.", "r²SCAN puts the magnetic metals Cr, Fe and Co too low in energy beside many of their compounds, so one that has been made can seem unstable, most of all where that element is among its competing phases. In our tests, the formation energies of CoSb, Co₂P, Zr₂Co, HfCo₂, FeGe, FeSi and Cr₃Si lay about 0.1 to 0.2 eV per atom above measured ones, but those of Pt's alloys with Cr or Fe (CrPt₃, FePt, FePt₃ and Fe₃Pt) lay about as far below.", "The magnetic orders were compared without spin–orbit coupling, which is strong on Rh, and can change which is lowest.", "r²SCAN can give a metal moments that are too large, or that the real one lacks, and can choose the wrong order."], "caution": "Some of these results are doubtful; see the notes after them.", "values": {"formation_energy_eV_per_atom": -0.201, "energy_above_hull_meV_per_atom": 32, "cohesive_energy_eV_per_atom": 5.19, "band_gap_eV": 0.0, "states_at_fermi_level_per_eV_per_atom": 0.75, "unenhanced_sommerfeld_coefficient_mJ_per_K2_per_mol_of_atoms": 1.77, "density_g_per_cm3": 10.68, "volume_Å3_per_atom": 13.22, "magnetic_order": "ferromagnetic", "kind_of_order_is_decided_in_this_method": true, "net_moment_μB_per_formula_unit": 18.17, "formation_energy_with_spin_orbit_eV_per_atom": -0.199, "band_gap_with_spin_orbit_eV": 0.0, "states_at_fermi_level_with_spin_orbit_per_eV_per_atom": 0.75, "dimensions_of_bonding": 3, "is_polar": false, "nearest_neighbours_Å": {"Fe–Fe": 2.57, "Fe–Pt": 2.57, "Fe–Rh": 2.58}, "neighbours": {"Fe1": "8 Fe at 2.57 Å, 2 Rh at 2.98 Å and 4 Pt at 2.98 Å", "Fe2": "8 Fe (2 at 2.57 and 6 at 2.96 to 2.99 Å), 2 Pt at 2.57 Å and 4 Rh (2 at 2.58 and 2 at 2.59 Å)", "Rh": "9 Fe (4 at 2.58, 4 at 2.59 and 1 at 2.98 Å), 1 Pt at 2.98 Å and 4 Rh at 2.98 Å", "Pt": "12 Fe (8 at 2.57 and 4 at 2.98 Å) and 2 Rh at 2.98 Å"}, "lowest_mixture_of_other_formulas": [{"formula": "Fe5Rh3", "space_group": "Cmmm", "share_of_atoms": 0.667, "formation_energy_eV_per_atom": -0.212, "structure_is_from": "Alexandria"}, {"formula": "Fe3Pt", "space_group": "Pm-3n", "share_of_atoms": 0.167, "formation_energy_eV_per_atom": -0.207, "structure_is_from": "Alexandria"}, {"formula": "FePt", "space_group": "P4/mmm", "share_of_atoms": 0.167, "formation_energy_eV_per_atom": -0.341, "structure_is_from": "the Materials Project"}], "energy_above_that_mixture_meV_per_atom": 32}, "structure": {"cell": {"a": 4.215, "c": 11.907}, "sites": [["Fe", "2a", 0, 0, 0], ["Fe", "8g", 0, 0.5, 0.1243], ["Rh", "4e", 0, 0, 0.2501], ["Pt", "2b", 0, 0, 0.5]], "relaxed_in": "r²SCAN", "before_relaxation": {"source": "a calculated one from the Alexandria database", "space_group": "I4/mmm", "cell": {"a": 3.782, "c": 14.778}, "sites": [["Fe", "2a", 0, 0, 0], ["Fe", "8g", 0, 0.5, 0.1258], ["Rh", "4e", 0, 0, 0.2498], ["Pt", "2b", 0, 0, 0.5]]}}, "notes_on_the_results": {"notes": ["The crystal's relaxation moved far from the starting structure.", "The Fe₃Pt in the mixture lies 52 meV per atom below a measured form, which is in space group Pm-3m (COD 1523353)."]}, "run_times": {"relaxation_and_ground_state": ["The learned potential PET-OMat, first guess at the structure, which DFT may not use (8 atoms): 7 s on 4 vCPUs (Intel Xeon).", "r²SCAN single point, 17 runs: from 13 s (8 atoms, 400 k-points, light settings) to 53 s (16 atoms, 200 k-points, spin-polarised, light settings) on 4 vCPUs (Intel Xeon), summing to 6.2 min.", "r²SCAN single point, 6 runs (16 atoms, spin-polarised): from 7 s to 29 s (both of those: 200 k-points, light settings) on 16 vCPUs, summing to 1.8 min.", "r²SCAN relaxation, 5 runs (spin-polarised): from 5 s (8 atoms, 400 k-points, 2 steps) to 45 s (16 atoms, 200 k-points, 4 steps) on 16 vCPUs, summing to 2.1 min.", "r²SCAN single point (16 atoms, 200 k-points, spin-polarised, light settings): 60 s on 4 vCPUs (Intel Xeon).", "r²SCAN single point with band energies (8 atoms, 864 k-points, bands at 184 k-points, spin-polarised): 32 s on 16 vCPUs (Intel Xeon).", "r²SCAN single point with density of states (8 atoms, 243 k-points, 1,944-point k-mesh for the density of states, spin-polarised): 20 s on 16 vCPUs (Intel Xeon).", "r²SCAN+SOC single point with density of states (8 atoms, 243 k-points, 1,944-point k-mesh for the density of states): 38 s on 16 vCPUs (Intel Xeon).", "Together these used 1.9 vCPU-hours."]}}